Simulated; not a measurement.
{"formula": "Fe3Sn2", "space_group": "R-3m", "property": "relaxed structure and ground state", "method": {"name": "LDA", "program": "dft", "in_general": "The crystal is relaxed with density functional theory in a plane-wave PAW code, using LDA, the local density approximation, with spin. DFT starts from a learned potential's guess (PET-MAD or PET-OMat) where that lies near the starting structure, and from the starting structure too where the guess goes far. A few collinear magnetic orders are tried wherever a moment survives, and the relaxation keeps the starting symmetry unless such an order lowers it. All this is at 0 K, for perfectly ordered crystals, without zero-point energy, spin–orbit coupling, a Hubbard U or long-range dispersion forces.", "caveats": ["Its PAW files were made for PBE, and in tests two programs' LDA formation energies typically differed by 0.01 eV per atom, and by 0.02 in oxides."]}, "structure": {"cell": {"a": 5.19, "c": 19.095}, "sites": [["Fe", "18h", 0.1588, 0.8412, 0.4465], ["Sn", "6c", 0, 0, 0.1068], ["Sn", "6c", 0, 0, 0.3306]], "relaxed_in": "LDA", "starting_structure": "a calculated one from the Materials Project", "before_relaxation": {"space_group": "R-3m", "cell": {"a": 5.327, "c": 20.003}, "sites": [["Fe", "18h", 0.1595, 0.8405, 0.4469], ["Sn", "6c", 0, 0, 0.1046], ["Sn", "6c", 0, 0, 0.3303]]}}, "values": {"volume_Å3_per_atom": 14.85, "density_g_per_cm3": 9.06, "formation_energy_eV_per_atom": 0.059, "band_gap_eV": 0.0, "magnetic_order": "ferromagnetic", "net_spin_moment_μB_per_formula_unit": 5.28, "largest_atomic_spin_moment_μB": 1.8}, "notes_on_the_results": {"notes": ["Relaxed Fe₃Sn₂: space group R-3m, 10 atoms in the primitive cell, 14.85 Å³ per atom, 9.06 g/cm³", "Neighbours: Fe has 6 Fe (2 at 2.47, 2 at 2.49 and 2 at 2.72 Å) and 5 Sn (2 at 2.60, 2 at 2.63 and 1 at 2.67 Å). Sn1 has 9 Fe (6 at 2.60 and 3 at 2.67 Å). Sn2 has 6 Fe at 2.63 Å and 3 Sn at 3.00 Å.", "Formation energy: 0.059 eV per atom, from hcp Fe (space group P6_3/mmc; LDA puts this form 160 meV per atom lower than bcc Fe) and white Sn (space group I4_1/amd; LDA puts this form 18 meV per atom lower than grey Sn).", "Magnetism: ferromagnetic, with a net moment of 5.28 μB per formula unit (μ₀M = 0.829 T). The moments within atomic spheres, whose radii are about 0.4 of each atom's shortest bond and so grow with it, are Fe 1.80, Sn1 −0.05, Sn2 −0.05 μB.", "This is the lowest state found from 16 collinear starts. On the structure relaxed from parallel spins, rougher runs with fewer k-points give the states these energies in meV per Fe, by the share of Fe–Fe pairs that are opposed: parallel, 0; none at 2.47 Å, none at 2.49 Å, none at 2.72 Å and all at 4.32 Å, +6.3; none at 2.47 Å, none at 2.49 Å, 2/3 at 2.72 Å and 1/3 at 4.32 Å, +61; none at 2.47 Å, none at 2.49 Å, 2/3 at 2.72 Å and 2/3 at 4.32 Å, +76. With each relaxed and with the full k-points, the best other state lies 5.7 meV per Fe higher. The list leaves out further states, from +93 up.", "Band gap (LDA): none, so it is a metal. The density of states at the Fermi level, averaged over about 0.1 eV, is 0.88 per eV per atom. Its spin polarisation is 26%, in favour of the minority spin."]}, "run_times": {"this_calculation": ["LDA single point, 15 runs: from 5 s (10 atoms, 245 k-points, light settings) to 41 s (10 atoms, 784 k-points, spin-polarised) on 4 vCPUs, summing to 4.5 min.", "LDA single point, 5 runs (20 atoms, spin-polarised): from 7 s to 24 s (both of those: 128 k-points, light settings) on 16 vCPUs, summing to 74 s.", "LDA relaxation, 3 runs (spin-polarised): from 8 s (20 atoms, 147 k-points, 5 steps) to 33 s (10 atoms, 245 k-points, 7 steps) on 16 vCPUs, summing to 53 s.", "LDA single point (10 atoms, 245 k-points, spin-polarised, light settings): 26 s on 4 vCPUs (AMD EPYC).", "LDA single point (10 atoms, 196 k-points, spin-polarised, light settings): 39 s on 16 vCPUs (AMD EPYC).", "LDA single point, with its SCF unconverged (10 atoms, 196 k-points, spin-polarised, light settings): 1.7 min on 4 vCPUs (AMD EPYC).", "LDA single point with band energies (10 atoms, 784 k-points, bands at 165 k-points, spin-polarised): 20 s on 16 vCPUs (AMD EPYC).", "Together these used 76 vCPU-minutes."]}}